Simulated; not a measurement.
{"material": "amorphous Nb₅₈Si₄₂ oxide", "family": "optical oxide films and glasses", "design": {"base": "Nb", "second": "Si", "second_percent": 42, "third": null, "third_percent": 0, "fourth": null, "fourth_percent": 0}, "nominal_atomic_percent": {"Nb": 17.63, "O": 69.6, "Si": 12.77}, "method": "One cell of this glass, which learned potentials quenched from the melt and DFT then relaxed. One cell's values scatter about the glass's. Springs kept the hot anions from pairing. So fast a quench leaves more disorder than a real glass has, and the composition may really crystallise or unmix. VASP then calculated the cells in r²SCAN+rVV10 at one k-point, without spin. A cell counts as relaxed if no force is over 0.15 eV/Å. A learned potential proposes how the ions follow a strain or a field, and directions in which it slides are pinned. That can leave one cell's modulus a fifth too high. The moduli are Voigt's averages, an upper bound. Neighbours are counted within 1.32 times the cation's usual distance to its three nearest anions, and their means are over the cations. The mean bond length averages each kind of bond's median. The formation energy is from the elements' crystals and molecules, whose runs had their own cutoff and k-meshes, with no correction. The electrons' responses are plain r²SCAN's. The spectrum is of independent electrons on a finer mesh, with the empty bands raised by HSE06's shift. Tauc's line is fitted where α is 30,000 to 200,000 per cm, and no gap is given where it ends well below the cells' lowest transitions. The index is at 633 nm, from ε∞ in a finite field, with that spectrum's dispersion.", "check_against_measurements": {"summary": "Against measurements on dense films and bulk glasses of oxides and oxynitrides, this method's mean error, and its root-mean-square error in a change, were: density 1% low and 5% (45 cases); Young's modulus 18% low and 21% (29 cases); index 1% high and 3% (34 cases); dielectric constant κ 3% low and 37% (76 cases); Tauc gap 13% low and 23% (31 cases, and 1 with no value). Over amorphous materials of all sorts, they were 1% high and 2% for 50 bond lengths, and 1% high and 13% for 53 coordination numbers. No formation energy or thermal conductivity was compared.", "properties": {"density": {"bar": "met", "least_change_taken_as_resolved": "12%"}, "Young's modulus": {"bar": "missed, with an error in a change of 21% (23% among films), against a bar of 11% and 64% for predicting no change", "least_change_taken_as_resolved": "26%"}, "refractive index": {"bar": "missed, with an error in a change of 4.1% among films, against a bar of 3.5% and 19% for predicting no change", "least_change_taken_as_resolved": "7%"}, "dielectric constant κ": {"bar": "missed, with an error in a change of 37% (45% among films), against a bar of 15% and 90% for predicting no change", "least_change_taken_as_resolved": "57%"}, "Tauc gap": {"bar": "missed, with an error in a change of 23%, against a bar of 9% and 39% for predicting no change", "least_change_taken_as_resolved": "26%"}, "mean bond length": {"bar": "missed, with an error in a change of 2.7% among films, against a bar of 2% and 22% for predicting no change", "least_change_taken_as_resolved": "4%"}, "mean coordination number": {"bar": "missed, with an error in a change of 13% (15% among films), against a bar of 10% and 69% for predicting no change", "least_change_taken_as_resolved": "17%"}}}, "atoms_in_the_cell": {"Nb": 18, "O": 71, "Si": 13}, "density_g_per_cm3": 3.554, "youngs_modulus_gpa": 62.338, "mean_coordination": 4.839, "mean_bond_length_angstrom": 1.833, "formation_energy_ev_per_atom": -2.882, "static_dielectric_constant": 14.835, "refractive_index": 1.904, "tauc_gap_ev": 4.507, "bulk_modulus_gpa": 43.383, "shear_modulus_gpa": 24.727, "electronic_dielectric_constant": 3.472, "hse06_gap_between_levels_at_gamma_ev": 4.435, "failures": [], "structure_from_the_learned_potential": {"cubic_cell_side_angstrom": 11.424, "positions_angstrom": {"Nb": [[4.681, 3.553, 5.524], [7.62, 3.156, 3.371], [10.267, 5.675, 7.615], [6.544, 8.456, 9.383], [4.612, 0.026, 10.47], [1.499, 4.02, 6.927], [8.842, 10.402, 10.807], [11.299, 0.522, 1.762], [6.497, 6.454, 4.307], [8.769, 9.495, 2.765], [11.095, 10.948, 8.5], [8.227, 8.089, 6.152], [8.387, 0.098, 5.246], [11.212, 7.426, 4.495], [2.326, 1.408, 4.424], [4.248, 6.924, 1.784], [7.577, 0.745, 8.597], [10.388, 2.913, 5.109]], "O": [[8.408, 3.311, 5.655], [6.584, 8.228, 5.35], [0.987, 2.845, 5.401], [7.754, 10.174, 9.063], [8.067, 5.789, 0.095], [1.393, 8.649, 0.309], [6.067, 3.752, 6.826], [3.003, 9.256, 6.868], [8.147, 10.297, 1.136], [7.702, 7.886, 7.919], [5.593, 7.527, 2.948], [2.913, 8.173, 2.431], [10.834, 2.263, 1.228], [1.593, 0.859, 0.925], [3.353, 5.436, 2.434], [1.025, 2.935, 10.603], [0.691, 1.321, 3.477], [11.397, 5.682, 4.664], [0.496, 10.095, 7.067], [7.307, 5.07, 3.275], [1.47, 10.3, 2.271], [7.908, 2.578, 8.236], [10.228, 7.26, 6.626], [10.343, 5.849, 9.466], [8.464, 5.012, 7.657], [9.483, 8.212, 4.235], [8.965, 9.896, 6.092], [10.471, 11.08, 0.348], [10.709, 3.905, 6.805], [3.296, 1.501, 10.187], [0.294, 7.892, 2.675], [7.246, 0.533, 6.584], [1.192, 8.515, 5.178], [3.309, 0.625, 2.979], [0.925, 0.651, 9.31], [5.116, 5.482, 4.95], [5.689, 9.805, 10.507], [8.139, 8.376, 10.801], [10.305, 7.177, 0.237], [5.906, 2.983, 4.232], [2.06, 11.149, 5.289], [4.98, 8.501, 8.33], [5.614, 1.346, 0.068], [8.392, 7.768, 1.919], [1.708, 3.62, 1.623], [6.223, 6.629, 9.925], [8.37, 0.74, 10.401], [10.359, 9.733, 9.665], [1.945, 2.815, 8.265], [9.695, 0.505, 8.004], [2.426, 8.247, 9.236], [10.179, 10.747, 2.944], [1.243, 6.351, 10.606], [3.528, 10.586, 9.106], [3.219, 3.203, 3.738], [5.821, 0.706, 8.983], [5.592, 5.909, 0.91], [6.188, 3.946, 10.824], [3.734, 10.735, 0.668], [3.098, 4.583, 6.27], [4.368, 3.283, 1.297], [3.617, 7.321, 11.404], [10.055, 1.133, 5.407], [7.576, 10.225, 3.908], [3.662, 1.987, 5.828], [0.842, 5.597, 7.654], [9.667, 3.373, 3.488], [8.086, 6.295, 5.393], [7.916, 1.31, 3.82], [11.031, 4.699, 0.385], [7.02, 2.882, 1.632]], "Si": [[2.199, 7.657, 10.717], [7.69, 3.693, 7.087], [8.699, 7.24, 0.432], [11.119, 6.015, 10.892], [3.492, 9.149, 8.394], [1.862, 1.938, 9.659], [3.18, 3.827, 2.247], [1.482, 8.688, 1.928], [5.766, 2.858, 0.568], [6.517, 5.523, 11.086], [0.468, 3.362, 0.625], [2.672, 11.332, 1.678], [1.723, 9.763, 6.055]]}}, "structure_relaxed_by_dft": {"cubic_cell_side_angstrom": 11.403, "positions_angstrom": {"Nb": [[4.711, 3.525, 5.483], [7.666, 3.128, 3.346], [10.297, 5.655, 7.607], [6.531, 8.419, 9.357], [4.598, 0.017, 10.455], [1.559, 4.016, 6.943], [8.78, 10.398, 10.81], [11.253, 0.525, 1.796], [6.496, 6.436, 4.244], [8.716, 9.485, 2.79], [11.056, 10.918, 8.521], [8.21, 8.054, 6.127], [8.404, 0.099, 5.255], [11.17, 7.384, 4.472], [2.326, 1.427, 4.434], [4.224, 6.945, 1.775], [7.558, 0.75, 8.574], [10.456, 2.9, 5.057]], "O": [[8.442, 3.302, 5.594], [6.559, 8.191, 5.345], [1.07, 2.844, 5.413], [7.722, 10.165, 9.038], [8.035, 5.771, 0.108], [1.374, 8.676, 0.298], [6.097, 3.769, 6.771], [2.995, 9.247, 6.822], [8.087, 10.277, 1.156], [7.713, 7.866, 7.911], [5.591, 7.553, 2.922], [2.878, 8.178, 2.434], [10.788, 2.246, 1.196], [1.548, 0.865, 0.907], [3.311, 5.454, 2.402], [1.025, 2.97, 10.594], [0.634, 1.397, 3.492], [11.378, 5.633, 4.64], [0.497, 10.081, 7.087], [7.314, 5.032, 3.244], [1.428, 10.307, 2.279], [7.913, 2.578, 8.185], [10.223, 7.227, 6.595], [10.34, 5.818, 9.466], [8.494, 5.01, 7.593], [9.446, 8.176, 4.236], [8.966, 9.866, 6.075], [10.408, 11.03, 0.405], [10.756, 3.901, 6.773], [3.277, 1.484, 10.206], [0.251, 7.888, 2.654], [7.229, 0.539, 6.56], [1.143, 8.507, 5.154], [3.267, 0.675, 2.946], [0.877, 0.663, 9.346], [5.11, 5.426, 4.827], [5.689, 9.779, 10.479], [8.093, 8.352, 10.789], [10.271, 7.181, 0.24], [5.946, 2.936, 4.208], [2.011, 11.134, 5.252], [4.971, 8.473, 8.29], [5.599, 1.322, 0.09], [8.355, 7.747, 1.938], [1.698, 3.575, 1.657], [6.198, 6.6, 9.899], [8.342, 0.761, 10.392], [10.305, 9.704, 9.681], [1.965, 2.784, 8.264], [9.653, 0.474, 7.98], [2.406, 8.239, 9.199], [10.129, 10.715, 3.0], [1.246, 6.356, 10.621], [3.531, 10.565, 9.071], [3.233, 3.228, 3.754], [5.8, 0.724, 8.978], [5.556, 5.895, 0.915], [6.161, 3.924, 10.802], [3.696, 10.697, 0.662], [3.17, 4.567, 6.31], [4.37, 3.281, 1.317], [3.617, 7.363, 11.377], [10.082, 1.149, 5.432], [7.53, 10.2, 3.945], [3.679, 1.948, 5.805], [0.889, 5.593, 7.666], [9.701, 3.344, 3.441], [8.072, 6.271, 5.349], [7.976, 1.278, 3.79], [11.019, 4.716, 0.445], [7.033, 2.862, 1.616]], "Si": [[2.188, 7.676, 10.694], [7.724, 3.687, 7.023], [8.665, 7.224, 0.445], [11.098, 6.01, 10.898], [3.482, 9.131, 8.351], [1.846, 1.935, 9.675], [3.175, 3.837, 2.25], [1.444, 8.692, 1.923], [5.758, 2.841, 0.578], [6.484, 5.501, 11.07], [0.459, 3.358, 0.646], [2.638, 11.329, 1.657], [1.691, 9.748, 6.036]]}}, "run_times": ["melt and quench on the learned potential PET-MAD-S 1.6 (with VASP's single points, to correct its pressure), 6 runs (102 atoms): 7,527 to 8,203 s each on 4 vCPUs (AMD EPYC).", "r²SCAN+rVV10 relaxation in VASP, 6 runs (102 atoms): 371 to 1,900 s each on 16 vCPUs (AMD EPYC, Intel Xeon).", "r²SCAN response to a field in VASP, 4 runs (102 atoms): 1,791 to 3,682 s each on 16 vCPUs (AMD EPYC, Intel Xeon).", "r²SCAN response to a field in VASP (again, by damped steps, as the Born charges had missed their sum rule), 3 runs (102 atoms): 2,573 to 12,177 s each on 16 vCPUs (AMD EPYC, Intel Xeon).", "r²SCAN+rVV10 force constants in VASP, 4 runs (102 atoms): 518 to 797 s each on 16 vCPUs (AMD EPYC, Intel Xeon).", "r²SCAN+rVV10 elastic constants in VASP, 6 runs (102 atoms): 782 to 1,395 s each on 16 vCPUs (AMD EPYC, Intel Xeon).", "HSE06 levels in VASP, 4 runs (102 atoms): 200 to 416 s each on 16 vCPUs (AMD EPYC).", "r²SCAN optical spectrum in VASP, 4 runs (102 atoms): 744 to 1,481 s each on 16 vCPUs (AMD EPYC)."]}